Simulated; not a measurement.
{"formula": "RhSbS3", "space_group": "Pnma", "property": "elastic stiffness", "method": {"name": "r²SCAN, from the stresses under strains of about 1% with the atoms relaxed, at 0 K", "program": "dft", "known_error": "In our tests of r²SCAN on semiconductors and insulators without moments, the bulk modulus was typically 6% from the measured one (167 crystals), and the shear modulus 4%, mostly too high (57)."}, "notes": ["The constants are the independent ones, in Voigt's notation, with x along a and y in the plane of a and b.", "The first three moduli are a polycrystal's, as Hill's means of Reuss's and Voigt's bounds, and they give the sound speeds and the Debye temperature. The hydrostatic bulk modulus is a single crystal's, in the limit of zero pressure. The minimum conductivity is Cahill's estimate of what vibrations alone would carry in the same solid fully disordered, at high temperature, and isn't the crystal's.", "An elastically stable crystal can still have unstable vibrations.", "The values leave out spin–orbit coupling."], "caution": "The crystal's structure or ground state is in some doubt; see the notes after the results.", "structure": {"cell": {"a": 8.754, "b": 3.666, "c": 12.498}, "sites": [["Rh", "4c", 0.1637, 0.25, 0.048], ["Sb", "4c", 0.0108, 0.25, 0.6697], ["S", "4c", 0.1745, 0.25, 0.4948], ["S", "4c", 0.2989, 0.25, 0.2109], ["S", "4c", 0.4952, 0.25, 0.6014]], "relaxed_in": "r²SCAN", "starting_structure": "a calculated one from the Alexandria database"}, "values": {"bulk_modulus_GPa": 53.9, "shear_modulus_GPa": 34.6, "young_modulus_GPa": 85.4, "poisson_ratio": 0.24, "elastically_stable": true, "elastic_constants_GPa": {"C11": 65.7, "C12": 39.5, "C13": 31.4, "C22": 155, "C23": 35.0, "C33": 83.4, "C44": 29.2, "C55": 35.8, "C66": 52.8}, "density_g_per_cm3": 5.31, "hydrostatic_bulk_modulus_GPa": 50.5, "bulk_modulus_bounds_GPa": [50.5, 57.4], "shear_modulus_bounds_GPa": [32.3, 36.8], "universal_anisotropy_index": 0.83, "bulk_over_shear_modulus": 1.56, "young_moduli_along_x_y_z_GPa": [49.0, 128, 66.4], "linear_compressibilities_along_x_y_z_per_TPa": [10.5, 2.15, 7.13], "longitudinal_sound_speed_km_per_s": 4.34, "transverse_sound_speed_km_per_s": 2.55, "mean_sound_speed_km_per_s": 2.83, "debye_temperature_K": 310, "minimum_lattice_thermal_conductivity_W_per_m_K": 0.71}, "ground_state": {"method": "r²SCAN", "program": "dft", "energy_above_hull_meV_per_atom": 12, "magnetic_order": "none"}, "notes_on_the_results": {"notes": ["The remaining notes are on the crystal's structure and ground state.", "Without spin–orbit coupling, a narrow gap in r²SCAN of a compound of Sb, Te, Hg or Tl can be too wide as well as too narrow."]}, "run_times": {"this_property": ["r²SCAN relaxation in a fixed cell for the elastic constants, 7 runs (20 atoms, 144 k-points): from 12 s (1 step) to 57 s (5 steps) on 16 vCPUs (AMD EPYC), summing to 4.4 min.", "r²SCAN single point for the elastic constants (20 atoms, 144 k-points): 10 s on 16 vCPUs (AMD EPYC).", "Together these used 73 vCPU-minutes."]}}